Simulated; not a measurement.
{"material": "P6₃/mmc Sr(10-10) on Pnma PtSi(011)", "family": "joints between two conductors", "design": {"substrate": "PtSi", "film": "Sr", "fit": 1}, "method": "One abrupt interface between two stoichiometric slabs in vacuum, at 0 K, with the film strained to the substrate. Each crystal was relaxed beforehand in r²SCAN+rVV10 in VASP. The learned potential PET-MAD ranked its faces and endings, and with D3 chose the arrangement, and but for a ferromagnet set the film's thinning and inner displacements and each slab's far face, which DFT holds as they are. r²SCAN+rVV10 in our DFT code (PAW, 480 eV, dipole correction) relaxed up to 6 Å on each side of the interface, and the same atoms of each slab alone, for up to three pairs of endings. The values are those of the pair with the highest work of separation less what its two cuts cost in the potential.", "check_against_measurements": {"summary": "The works were compared with published values for 30 pairs. The 6 pairs of solid elements, whose values rest on estimated surface energies, were 0.27 J/m² off (root mean square), but the 24 of a metal on a carbide, nitride or boride, mostly measured as liquid drops and then raised by 28% (the median by which the solid metals' calculated surface energies exceed their liquids' measured surface tensions), were 1.3 J/m² too high on average, and their differences hardly beat predicting none (1.15 against 1.26 J/m²). The work functions of 41 faces, nearly all of elements, were 0.31 eV off, and 0.11 eV too low on average. Works between other compounds, and the distance, are unchecked. About a fifth of the library was added after this comparison: most of its magnets, ordered alloys and semimetals, every crystal of over 24 atoms, and those with Pr, Nd or a noble gas.", "properties": {"work of separation": {"bar": "missed, with an error in a change of 1.18 J/m², against a bar of 0.45 and 1.44 for predicting no change", "least_change_taken_as_resolved": "1.45 J/m²"}, "contact potential": {"bar": "missed, with an error in a change of 0.41 eV, against a bar of 0.30 and 0.82 for predicting no change", "least_change_taken_as_resolved": "0.45 eV"}}}, "warnings": ["Nothing tests whether the two crystals would react, or whether this interface could be grown. Other faces, endings or oxygen contents can give very different values."], "substrate": {"formula": "PtSi", "space_group": "Pnma", "lattice_lengths_A": [5.611, 3.606, 5.932], "face": "(011)", "cells_in_the_ending": 1, "outer_planes_before_relaxing": "Si₂, Pt₂ at 0.9 Å, Pt₂ at 1.2 Å, Si₂ at 2.1 Å", "bare_work_function_eV": 5.01}, "film": {"formula": "Sr", "space_group": "P6_3/mmc", "lattice_lengths_A": [4.275, 4.275, 7.102], "face": "(10-10)", "cells_in_the_ending": 1, "outer_planes_before_relaxing": "Sr, Sr at 1.2 Å", "bare_work_function_eV": 2.65}, "fit": "4 cells of Sr(10-10) on 3 of PtSi(011), with [0001] along [01-1], in 116.8 Å² and 128 atoms; the film is strained by −1.6% and −2.3% in the plane and +0.9% along its normal", "values": {"work_of_separation_J_per_m2": 2.26, "shortest_distance_across_A": 2.96, "contact_potential_eV": -2.36}, "standard_errors": {}, "definitions": {"work_of_separation_J_per_m2": "The energy to part the interface into two relaxed slabs, with the film still strained.", "shortest_distance_across_A": "The shortest distance between an atom of the substrate and one of the film.", "contact_potential_eV": "The film's work function less the substrate's, on the bare faces that join."}, "search": ["the learned potential PET-MAD, with D3's dispersion, relaxed 32 placings, and has a work of separation of 2.22 J/m² for this one", "PtSi ends, before relaxing and in one cell of its face, in Si₂, Pt₂ at 0.9 Å, Pt₂ at 1.2 Å, Si₂ at 2.1 Å", "Sr ends, before relaxing and in one cell of its face, in Sr, Sr at 1.2 Å"], "other_endings": [], "bonding": "shortest distance across 2.96 Å (Sr–Si, the film's atom first); contacts within 1.17 times their covalent radii and 0.7 Å of both atoms' shortest: Sr–Si 13.7 per nm² at 2.96–3.55 Å, Sr–Pt 12.0 per nm² at 3.00–3.77 Å", "structure": {"cell_A": [[0.0, 6.942, 0.0], [-16.832, 0.0, 0.0], [0.0, 0.0, 38.4]], "symbols": "Si Si Pt Pt Pt Pt Si Si Si Si Pt Pt Pt Pt Si Si Si Si Pt Pt Pt Pt Si Si Si Si Pt Pt Pt Pt Si Si Si Si Pt Pt Pt Pt Si Si Si Si Pt Pt Pt Pt Si Si Si Si Pt Pt Pt Pt Si Si Si Si Pt Pt Pt Pt Si Si Si Si Pt Pt Pt Pt Si Si Si Si Pt Pt Pt Pt Si Si Si Si Pt Pt Pt Pt Si Si Si Si Pt Pt Pt Pt Si Si Sr Sr Sr Sr Sr Sr Sr Sr Sr Sr Sr Sr Sr Sr Sr Sr Sr Sr Sr Sr Sr Sr Sr Sr Sr Sr Sr Sr Sr Sr Sr Sr", "substrate_atoms": 96, "positions_from_the_learned_potential_A": [[-6.58, 3.05, 6.81], [-7.45, 6.52, 6.81], [-8.42, 1.65, 7.62], [-5.61, 5.12, 7.62], [-8.38, 4.51, 7.85], [-11.27, 1.03, 7.86], [-10.21, 3.09, 8.58], [-9.44, 6.56, 8.59], [-6.64, 4.79, 9.74], [-7.38, 1.32, 9.74], [-8.42, 3.37, 10.61], [-5.61, 6.84, 10.61], [-8.44, 6.26, 10.87], [-11.2, 2.78, 10.87], [-10.23, 4.84, 11.74], [-9.41, 1.37, 11.74], [-6.63, 6.58, 12.8], [-7.42, 3.11, 12.81], [-8.4, 5.18, 13.68], [-5.64, 1.7, 13.67], [-8.43, 1.11, 13.94], [-11.21, 4.58, 13.92], [-10.19, 6.63, 14.8], [-9.44, 3.17, 14.78], [-6.59, 1.34, 15.97], [-7.44, 4.84, 15.98], [-8.46, 6.94, 16.75], [-5.57, 3.38, 16.76], [-8.38, 2.81, 16.9], [-11.26, 6.25, 16.92], [-10.28, 1.44, 17.82], [-9.41, 4.95, 17.87], [-0.97, 3.05, 6.81], [-1.84, 6.52, 6.81], [-2.81, 1.65, 7.62], [-0.0, 5.12, 7.62], [-2.77, 4.51, 7.85], [-5.66, 1.03, 7.86], [-4.6, 3.09, 8.58], [-3.83, 6.56, 8.59], [-1.03, 4.79, 9.74], [-1.77, 1.32, 9.74], [-2.81, 3.37, 10.61], [-0.0, 6.84, 10.61], [-2.83, 6.26, 10.87], [-5.59, 2.78, 10.87], [-4.62, 4.84, 11.74], [-3.8, 1.37, 11.74], [-1.0, 6.57, 12.79], [-1.81, 3.09, 12.79], [-2.8, 5.16, 13.63], [-0.02, 1.69, 13.63], [-2.8, 1.11, 13.9], [-5.61, 4.58, 13.93], [-4.59, 6.64, 14.72], [-3.85, 3.16, 14.81], [-0.99, 1.31, 15.89], [-1.81, 4.79, 15.89], [-2.82, 6.86, 16.56], [-16.8, 3.38, 16.49], [-2.8, 2.74, 16.95], [-5.58, 6.17, 16.83], [-4.62, 1.3, 17.8], [-3.67, 4.92, 17.8], [-12.19, 3.05, 6.81], [-13.06, 6.52, 6.81], [-14.03, 1.65, 7.62], [-11.22, 5.12, 7.62], [-13.99, 4.51, 7.85], [-0.05, 1.03, 7.86], [-15.82, 3.09, 8.58], [-15.05, 6.56, 8.59], [-12.25, 4.79, 9.74], [-12.99, 1.32, 9.74], [-14.03, 3.37, 10.61], [-11.22, 6.84, 10.61], [-14.05, 6.26, 10.87], [-16.81, 2.78, 10.87], [-15.84, 4.84, 11.74], [-15.02, 1.37, 11.74], [-12.22, 6.58, 12.81], [-13.01, 3.11, 12.8], [-14.01, 5.18, 13.66], [-11.24, 1.69, 13.66], [-14.03, 1.11, 13.94], [-0.01, 4.58, 13.89], [-15.79, 6.62, 14.82], [-15.05, 3.18, 14.69], [-12.22, 1.34, 15.95], [-13.06, 4.82, 15.94], [-14.07, 6.86, 16.79], [-11.17, 3.43, 16.63], [-14.06, 2.71, 16.8], [-0.01, 6.22, 16.97], [-15.95, 1.44, 17.81], [-15.02, 4.82, 17.82], [-4.58, 0.08, 31.59], [-2.47, 3.55, 30.33], [-6.69, 0.08, 27.94], [-4.58, 3.55, 26.63], [-4.58, 0.08, 24.16], [-2.42, 3.58, 23.16], [-6.83, 6.61, 19.62], [-4.77, 3.3, 20.01], [-8.78, 0.08, 31.59], [-6.68, 3.55, 30.33], [-10.89, 0.08, 27.94], [-8.78, 3.55, 26.63], [-8.79, 0.08, 24.16], [-6.71, 3.56, 23.32], [-10.82, 6.58, 20.3], [-8.76, 2.97, 20.06], [-12.99, 0.08, 31.59], [-10.89, 3.55, 30.33], [-15.1, 0.08, 27.94], [-12.99, 3.55, 26.63], [-12.99, 0.08, 24.16], [-10.97, 3.51, 23.23], [-14.97, 6.85, 20.21], [-12.67, 3.3, 19.38], [-0.37, 0.08, 31.59], [-15.09, 3.55, 30.33], [-2.48, 0.08, 27.94], [-0.37, 3.55, 26.63], [-0.37, 0.08, 24.16], [-15.09, 3.52, 22.92], [-2.33, 0.19, 19.68], [-0.69, 3.72, 19.39]], "relaxed_positions_A": [[-6.58, 3.05, 6.81], [-7.45, 6.52, 6.81], [-8.42, 1.65, 7.62], [-5.61, 5.12, 7.62], [-8.38, 4.51, 7.85], [-11.27, 1.03, 7.86], [-10.21, 3.09, 8.58], [-9.44, 6.56, 8.59], [-6.64, 4.79, 9.74], [-7.38, 1.32, 9.74], [-8.42, 3.37, 10.61], [-5.61, 6.84, 10.61], [-8.44, 6.26, 10.87], [-11.2, 2.78, 10.87], [-10.23, 4.84, 11.74], [-9.41, 1.37, 11.74], [-6.63, 6.61, 12.81], [-7.41, 3.15, 12.82], [-8.39, 5.2, 13.68], [-5.64, 1.72, 13.67], [-8.44, 1.15, 13.95], [-11.21, 4.62, 13.93], [-10.18, 6.66, 14.82], [-9.45, 3.2, 14.79], [-6.6, 1.41, 15.99], [-7.44, 4.88, 16.02], [-8.45, 6.97, 16.75], [-5.58, 3.44, 16.74], [-8.42, 2.85, 16.92], [-11.25, 6.31, 16.95], [-10.27, 1.49, 17.85], [-9.43, 4.99, 17.89], [-0.97, 3.05, 6.81], [-1.84, 6.52, 6.81], [-2.81, 1.65, 7.62], [-0.0, 5.12, 7.62], [-2.77, 4.51, 7.85], [-5.66, 1.03, 7.86], [-4.6, 3.09, 8.58], [-3.83, 6.56, 8.59], [-1.03, 4.79, 9.74], [-1.77, 1.32, 9.74], [-2.81, 3.37, 10.61], [-0.0, 6.84, 10.61], [-2.83, 6.26, 10.87], [-5.59, 2.78, 10.87], [-4.62, 4.84, 11.74], [-3.8, 1.37, 11.74], [-1.01, 6.61, 12.8], [-1.81, 3.13, 12.8], [-2.79, 5.18, 13.64], [-0.02, 1.71, 13.63], [-2.81, 1.16, 13.91], [-5.61, 4.62, 13.95], [-4.57, 6.67, 14.72], [-3.86, 3.18, 14.83], [-0.99, 1.36, 15.95], [-1.81, 4.84, 15.94], [-2.82, 6.91, 16.56], [-16.81, 3.43, 16.49], [-2.81, 2.82, 16.98], [-5.57, 6.24, 16.83], [-4.62, 1.37, 17.8], [-3.68, 4.97, 17.83], [-12.19, 3.05, 6.81], [-13.06, 6.52, 6.81], [-14.03, 1.65, 7.62], [-11.22, 5.12, 7.62], [-13.99, 4.51, 7.85], [-0.05, 1.03, 7.86], [-15.82, 3.09, 8.58], [-15.05, 6.56, 8.59], [-12.25, 4.79, 9.74], [-12.99, 1.32, 9.74], [-14.03, 3.37, 10.61], [-11.22, 6.84, 10.61], [-14.05, 6.26, 10.87], [-16.81, 2.78, 10.87], [-15.84, 4.84, 11.74], [-15.02, 1.37, 11.74], [-12.23, 6.61, 12.81], [-13.01, 3.14, 12.81], [-14.01, 5.2, 13.66], [-11.25, 1.72, 13.66], [-14.04, 1.15, 13.96], [-0.01, 4.63, 13.89], [-15.79, 6.65, 14.84], [-15.06, 3.21, 14.69], [-12.22, 1.39, 15.99], [-13.06, 4.89, 15.98], [-14.08, 6.93, 16.76], [-11.2, 3.47, 16.63], [-14.08, 2.79, 16.82], [-0.0, 6.29, 17.0], [-15.94, 1.5, 17.84], [-15.02, 4.89, 17.83], [-4.57, 0.1, 31.61], [-2.47, 3.57, 30.35], [-6.68, 0.1, 27.96], [-4.58, 3.57, 26.64], [-4.58, 0.1, 24.18], [-2.4, 3.61, 23.17], [-6.81, 6.63, 19.64], [-4.76, 3.32, 20.04], [-8.78, 0.1, 31.61], [-6.68, 3.57, 30.35], [-10.89, 0.1, 27.96], [-8.78, 3.57, 26.64], [-8.78, 0.1, 24.18], [-6.72, 3.6, 23.34], [-10.79, 6.63, 20.33], [-8.75, 3.02, 20.08], [-12.99, 0.1, 31.61], [-10.88, 3.57, 30.35], [-15.1, 0.1, 27.96], [-12.99, 3.57, 26.64], [-12.99, 0.1, 24.18], [-10.99, 3.52, 23.25], [-14.97, 6.87, 20.24], [-12.66, 3.32, 19.41], [-0.37, 0.1, 31.61], [-15.09, 3.57, 30.35], [-2.48, 0.1, 27.96], [-0.37, 3.57, 26.64], [-0.37, 0.1, 24.18], [-15.08, 3.55, 22.91], [-2.33, 0.25, 19.71], [-0.69, 3.78, 19.41]], "largest_force_eV_per_A": 0.071}, "run_times": ["structure search with the learned potential PET-MAD and D3 (128 atoms): 293 s on 16 vCPUs (AMD EPYC).", "r²SCAN+rVV10 relaxation of a slab in our DFT code, 2 runs (96 to 128 atoms): 170 to 405 s each on 16 vCPUs (Intel Xeon).", "r²SCAN+rVV10 single point of a slab in our DFT code, 2 runs (96 to 128 atoms): 94 to 226 s each on 16 vCPUs (AMD EPYC).", "r²SCAN+rVV10 relaxation of a slab in our DFT code (32 atoms): 226 s on 16 vCPUs (Intel Xeon).", "r²SCAN+rVV10 single point of a slab in our DFT code (32 atoms): 95 s on 16 vCPUs (AMD EPYC)."]}